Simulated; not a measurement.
{"formula": "La2Hf2O7", "space_group": "Fd-3m", "property": "the optical frequencies, with the atoms that move in each", "method": {"name": "lattice dynamics at Γ, starting from the crystal as relaxed in r²SCANh", "program": "our DFT code", "run_in": "r²SCANh", "as_run": ["Our DFT code calculated the vibrations at Γ by perturbation theory in r²SCANh, for the relaxed crystal. The force constants come from a coarser k-mesh than usual, and are corrected by the change that r²SCAN shows between the two."], "in_general": "The harmonic frequencies at the zone centre of the primitive cell are calculated in the ground state's own method and magnetic order, for a metal or an insulator. They leave out the longitudinal shift, anharmonicity and the rest of the zone, so they can't show that a crystal is stable. Against 15 or more crystals' measurements, r²SCAN's and HSE06's highest frequency was typically 2 or 3% off, more if soft. Our DFT code gives the force constants, or VASP the forces on displaced atoms, from which our own scripts take them. The scripts impose the crystal's symmetry and the acoustic sum rule, and find the modes."}, "notes": ["Our DFT code calculated the vibrations at Γ by perturbation theory in r²SCANh, for the relaxed crystal. The force constants come from a coarser k-mesh than usual, and are corrected by the change that r²SCAN shows between the two."], "values": {"lowest_optical_vibration_at_Γ_in_cm⁻¹": 53, "highest_vibration_at_Γ_without_the_longitudinal_shift_in_cm⁻¹": 765}, "structure": {"origin_choice": 2, "cell": {"a": 10.758}, "sites": [["La", "16c", 0, 0, 0], ["Hf", "16d", 0.5, 0.5, 0.5], ["O", "8a", 0.125, 0.125, 0.125], ["O", "48f", 0.42, 0.125, 0.125]], "relaxed_in": "r²SCANh", "starting_structure": "a calculated one from the Materials Project"}, "notes_on_the_results": {"notes": ["Optical vibrations at Γ in cm⁻¹, each with the element that has the largest share of its kinetic energy: 53 (×3, 98% La), 88 (×3, 48% Hf), 90 (×2, 64% La), 107 (×3, 95% Hf), 135 (×2, 46% O), 136 (×3, 84% La), 169 (×3, 61% Hf), 207 (93% Hf), 244 (×3, 98% O), 250 (×3, 100% O), 267 (86% La), 282 (×3, 98% O), 294 (×3, 56% O), 305 (×3, 100% O), 320 (×2, 100% O), 323 (×2, 51% O), 359 (×3, 92% O), 370 (88% O), 398 (×3, 100% O), 499 (100% O), 502 (×3, 96% O), 522 (×3, 100% O), 569 (×3, 99% O), 584 (×3, 100% O), 765 (×3, 100% O). In a polar crystal these are the transverse frequencies.", "Each element's frequency in cm⁻¹, if one of its atoms moved in every primitive cell, all in step, with the other atoms held, as a root mean square over sites and directions: La 147, Hf 176 and O 433. The root mean square of all the frequencies at Γ, with the three acoustic ones as zero, is 359 cm⁻¹."]}, "run_times": {"this_calculation": ["Our DFT code, r²SCANh DFPT Γ-point phonons with their ground state (22 atoms, 16 k-points): 11 min on 16 vCPUs (AMD EPYC).", "Our DFT code, r²SCAN DFPT Γ-point phonons with their ground state, 2 runs (22 atoms): 24 s (16 k-points) and 46 s (3×3×3 k-mesh) on 16 vCPUs (AMD EPYC).", "Together these used 3.2 vCPU-hours."]}}